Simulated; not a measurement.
{"formula": "Tl2HgGeSe4", "space_group": "I-42m", "property": "relaxed structure and formation energy", "method": {"name": "r²SCAN+rVV10", "program": "our DFT code"}, "notes": ["A learned potential took the relaxation's first steps, and DFT finished it. No distortion of lower symmetry was looked for, except any that an order of spins or orbitals brings, so the crystal may be unstable against one.", "The values with spin–orbit coupling rest on a further run, with no atom moved. All the others leave it out. In our tests on six compounds, our DFT code and VASP differed by 0.01 eV per atom on average in the coupling's effect on the formation energy.", "The hull is built from a list of measured and predicted phases of these elements, in the same method. Most of those were relaxed by a learned potential and then loosely by DFT, which in a few left the potential's cell as it was.", "Without spin–orbit coupling, which lowers free atoms of Tl, Pb, Bi and Po, the cohesive energy is too high.", "Our list of phases has no other structure of this formula, so none was compared.", "Without spin–orbit coupling, a narrow gap in r²SCAN+rVV10 of a compound of Sb, Te, Hg or Tl can be too wide as well as too narrow.", "With spin–orbit coupling a gap in r²SCAN+rVV10 is usually too narrow, so it needn't be nearer the real one than the gap without."], "structure": {"cell": {"a": 7.971, "c": 6.809}, "sites": [["Tl", "4c", 0, 0.5, 0], ["Hg", "2a", 0, 0, 0], ["Ge", "2b", 0, 0, 0.5], ["Se", "8i", 0.167, 0.167, 0.2854]], "relaxed_in": "r²SCAN+rVV10", "before_relaxation": {"source": "a calculated one, made by putting other elements into a structure from the Materials Project or the Crystallography Open Database and relaxing it with the learned potential PET-OMat", "space_group": "I-42m", "cell": {"a": 8.19, "c": 6.928}, "sites": [["Tl", "4c", 0, 0.5, 0], ["Hg", "2a", 0, 0, 0], ["Ge", "2b", 0, 0, 0.5], ["Se", "8i", 0.1638, 0.1638, 0.2854]]}}, "values": {"formation_energy_eV_per_atom": -0.402, "energy_above_hull_meV_per_atom": 0, "cohesive_energy_eV_per_atom": 2.94, "band_gap_eV": 0.88, "gap_is_direct": false, "least_direct_gap_eV": 0.96, "density_g_per_cm3": 7.66, "volume_Å3_per_atom": 27.04, "magnetic_order": "none", "formation_energy_with_spin_orbit_eV_per_atom": -0.367, "band_gap_with_spin_orbit_eV": 0.73, "least_direct_gap_with_spin_orbit_eV": 0.73, "dimensions_of_bonding": 3, "is_polar": false, "nearest_neighbours_Å": {"Ge–Se": 2.38, "Hg–Se": 2.71, "Tl–Se": 3.31}, "neighbours": {"Tl": "8 Se (4 at 3.31 and 4 at 3.55 Å) and 2 Tl at 3.40 Å", "Hg": "4 Se at 2.71 Å [HgSe₄, with angles of 88 and 121°]", "Ge": "4 Se at 2.38 Å [GeSe₄ tetrahedron, angles 104 to 112°]", "Se": "1 Ge at 2.38 Å, 1 Hg at 2.71 Å (Ge–Se–Hg 84°) and 4 Tl (2 at 3.31 and 2 at 3.55 Å)"}, "shortest_distances_of_other_pairs_Å": {"Hg–Ge": 3.4, "Tl–Hg": 3.99, "Tl–Ge": 3.99}, "lowest_mixture_of_other_formulas": [{"formula": "Tl2Hg3Ge2Se8", "space_group": "C2", "share_of_atoms": 0.625, "formation_energy_eV_per_atom": -0.346, "structure_is_from": "our own calculations"}, {"formula": "Tl4GeSe4", "space_group": "C2/c", "share_of_atoms": 0.375, "formation_energy_eV_per_atom": -0.457, "structure_is_from": "the Materials Project"}], "energy_above_that_mixture_meV_per_atom": -14}, "measured": ["Measured: band gap 1.28 eV (tetragonal I-42m, 300 K, optical absorption).", "Measured: density 7.716 g/cm³ (tetragonal, calculated from X-ray cell)."], "notes_on_the_results": {"notes": ["Through its 8 Se, Tl shares faces with 2 Tl, edges with 4 Tl, 2 Hg and 2 Ge, and corners with 8 Tl, 4 Hg and 4 Ge. Through its 4 Se, Hg shares edges with 4 Tl and 2 Ge, and corners with 8 Tl. Through its 4 Se, Ge shares edges with 4 Tl and 2 Hg, and corners with 8 Tl.", "The formation energy is relative to hcp Tl, solid Hg, diamond Ge and trigonal Se.", "The relaxed crystal is itself among the listed phases, one from our own calculations.", "No moments survive from a start with parallel spins.", "The band gap is indirect, from the zone-boundary point k = (1, 0, 0) to a point near k = (0.5, 0.5, 0.25). The least direct gap lies at the zone-boundary point k = (1, 0, 0). Here k is in the reciprocal axes of the conventional cell."], "on_the_method": {"known_error": "On compounds with a large volume per atom in our tests, it missed measured formation enthalpies by 0.06 eV per atom and volumes by 1.7% on average. Its competing phases and elements may have used any of our builds. Put on one zero, their energies agreed within 0.13 meV per atom in nine of ten, but about one magnetic run in fifty ended in another state."}}, "run_times": {"relaxation_and_ground_state": ["Our DFT code, r²SCAN+rVV10 single point, 2 runs (8 atoms): 13 s (4×4×4 k-mesh) and 17 s (45 k-points, spin-polarised) on 4 vCPUs (Intel Xeon).", "Our DFT code, r²SCAN+rVV10 relaxation (8 atoms, 45 k-points, 6 steps): 24 s on 4 vCPUs (Intel Xeon).", "Our DFT code, r²SCAN+rVV10 relaxation (8 atoms, 192 k-points, 5 steps): 10 s on 16 vCPUs (AMD EPYC).", "Our DFT code, r²SCAN+rVV10 single point with band energies, 2 runs (8 atoms, 5×5×5 k-mesh): 18 s (bands at 9 k-points) and 34 s (bands at 59 k-points) on 4 vCPUs (Intel Xeon).", "Our DFT code, r²SCAN+rVV10+SOC single point with band energies, 2 runs (8 atoms, 4×4×4 k-mesh): 11 s (bands at 9 k-points) and 15 s (with a search for the band edges over many further k-points) on 16 vCPUs.", "Together these used 17 vCPU-minutes."]}}